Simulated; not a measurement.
{"series": "Loss of SiMe3 from MCp2(SiMe3) as a radical, in the gas", "what_changes": "the central atom, M", "about": "These values are gathered from the members' own records, and the series may have further members that aren't given here. A pair of members is compared in the methods that have both. The methods disagree on it if two put it in opposite orders, each by more than any stated margin, and it's otherwise too close to tell if one is within that margin. Signs are counted likewise. A percentage is null where the mean size is within the margin. Agreement between methods doesn't show that they're right.", "quantities": [{"quantity": "the reaction's enthalpy at 298 K, in kJ/mol", "methods_and_checks": ["Single points, in Gaussian bases, on PBE0-D3(BJ) structures, with shared vibrational and spin–orbit terms. CCSD(T) is in a triple-zeta basis, with MP2's correction to quadruple zeta. A member may never have been made. The check that follows covers only the members that are marked as within it. On 30 measured transition metals' bond enthalpies (nearly all to F, Cl or methyl, and none of them to Zr or Hf), ωB97M-V is off by a mean of 18 kJ/mol (4.8%), and passes the marks that were set beforehand."], "members": [{"member": "ScCp2(SiMe3)", "ωB97M-V": 221.8, "PBE0-D3(BJ)": 211.1, "r²SCAN-D4": 203.1, "ωB97M(2)": 231.9, "CCSD(T)": 237.3}, {"member": "YCp2(SiMe3)", "note": "The DFT code warned of YCp2 in CCSD(T) (large singles), so that method's value is less sure.", "ωB97M-V": 259.3, "PBE0-D3(BJ)": 239.3, "r²SCAN-D4": 225.6, "ωB97M(2)": 245.6, "CCSD(T)": 255.6}, {"member": "LaCp2(SiMe3)", "note": "CCSD(T) is unsure for LaCp2, whose T1 diagnostic is 0.070.", "ωB97M-V": 238.9, "PBE0-D3(BJ)": 218.5, "r²SCAN-D4": 202.9, "ωB97M(2)": 228.9, "CCSD(T)": 240.7}], "agreement": {"margin": 4.0, "all methods": {"on_each_member's_sign": {"agree": 3, "disagree": 0}, "on_each_pair's_order": {"agree": 2, "disagree": 0, "too_close_to_tell": 1}}, "PBE0-D3(BJ) against ωB97M-V": {"on_each_member's_sign": {"agree": 3, "disagree": 0}, "on_each_pair's_order": {"agree": 3, "disagree": 0}, "mean_difference": -17.0, "mean_absolute_difference_as_percent_of_the_mean_size": 7.1, "mean_absolute_difference_in_changes_between_members_as_percent_of_their_mean_size": 25.9}, "r²SCAN-D4 against ωB97M-V": {"on_each_member's_sign": {"agree": 3, "disagree": 0}, "on_each_pair's_order": {"agree": 2, "disagree": 0, "too_close_to_tell": 1}, "mean_difference": -29.5, "mean_absolute_difference_as_percent_of_the_mean_size": 12.3, "mean_absolute_difference_in_changes_between_members_as_percent_of_their_mean_size": 46.1}, "ωB97M(2) against ωB97M-V": {"on_each_member's_sign": {"agree": 3, "disagree": 0}, "on_each_pair's_order": {"agree": 2, "disagree": 0, "too_close_to_tell": 1}, "mean_difference": -4.53, "mean_absolute_difference_as_percent_of_the_mean_size": 4.7, "mean_absolute_difference_in_changes_between_members_as_percent_of_their_mean_size": 63.5}, "CCSD(T) against ωB97M-V": {"on_each_member's_sign": {"agree": 3, "disagree": 0}, "on_each_pair's_order": {"agree": 2, "disagree": 0, "too_close_to_tell": 1}, "mean_difference": 4.53, "mean_absolute_difference_as_percent_of_the_mean_size": 2.9, "mean_absolute_difference_in_changes_between_members_as_percent_of_their_mean_size": 51.2}}}, {"quantity": "the length of the bond that breaks, in Å", "methods_and_checks": ["Relaxed in PBE0-D3(BJ), in the DFT code. On 33 measured gas-phase bond lengths, PBE0-D3(BJ) is off by a mean of 0.009 Å (0.5%), and passes the marks that were set beforehand."], "members": [{"member": "ScCp2(SiMe3)", "PBE0-D3(BJ)": 2.746}, {"member": "YCp2(SiMe3)", "PBE0-D3(BJ)": 2.922}, {"member": "LaCp2(SiMe3)", "PBE0-D3(BJ)": 3.045}]}]}